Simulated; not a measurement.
{"formula": "Pd(SeO3)2", "space_group": "P2_1/c", "property": "surface energy and band edges", "of": {"face": "(0 0 1)", "termination": "O, with Se at 0.48 Å beneath it as cut"}, "method": {"name": "r²SCAN on a slab, with HSE06 for the band edges that are marked so", "program": "dft", "known_error": "In our tests on ten faces, ionisation energies were on average 0.4 eV off in HSE06 and 0.8 in r²SCAN, and up to 1.1 and 1.7 too low (MgO), and seven faces' affinities 0.3 and 0.4 eV off on average, and up to 0.9 and 1.2; the surface energy is untested."}, "notes": ["The cut isn't flat, but goes round some atoms.", "The cut breaks 5.7 Se–O (1.72 Å) bonds per nm², for the two new faces together.", "The slab is bare and stoichiometric. A learned potential (PET-OMat) chose its cut and starting positions, from which r²SCAN relaxed it, with its middle held. A reconstruction may have been missed.", "The remaining notes are on the crystal's structure and ground state.", "In our tests on compounds of Rh, Ir, Pd, Pt or Au with oxygen or a halogen, the gap in r²SCAN was typically 30 to 50% narrower than HSE06's, which may itself be too wide."], "caution": "Some of these results are doubtful; see the notes after them.", "structure": {"cell": {"a": 5.167, "b": 6.817, "c": 8.926, "beta": 124.27}, "sites": [["Pd", "2a", 0, 0, 0], ["Se", "4e", 0.3226, 0.1797, 0.8078], ["O", "4e", 0.1991, 0.0801, 0.2573], ["O", "4e", 0.2847, 0.7319, 0.5816], ["O", "4e", 0.3181, 0.166, 1.0007]], "relaxed_in": "r²SCAN", "starting_structure": "a guess, made by putting other elements into another crystal's structure, and relaxing or resizing it with learned potentials", "slab": {"atoms": 54, "thickness_A": 22.1, "surface_cell": {"a": 5.17, "b": 6.82, "gamma": 90.0}}}, "values": {"surface_energy_J_per_m2": 0.68, "ionisation_energy_eV": 7.11, "electron_affinity_eV": 5.46, "ionisation_energy_hse06_eV": 7.99, "electron_affinity_hse06_eV": 5.16, "gap_at_face_eV": 1.65, "tensile_surface_stress_averaged_over_directions_N_per_m": 1.0, "outer_atoms_move_out_from_slab_middle_A": {"O": -0.14}}, "ground_state": {"method": "r²SCAN", "program": "dft", "energy_above_hull_meV_per_atom": 0, "magnetic_order": "none"}, "notes_on_the_results": {"notes": ["Relaxing forms new Se–O bonds of 1.73 Å in place of severed ones.", "It moves O atoms by up to 1.3 Å, so the values are of a face that has rearranged, and may no longer end as it was cut.", "Another cut of this face gives 0.8 J/m²."]}, "run_times": {"this_property": ["The learned potential PET-OMat, first guess at the structure, which DFT may not use (18 atoms): 11 s on 4 vCPUs (AMD EPYC).", "The learned potential PET-OMat, screening and relaxations of candidate slabs, 3 runs (at most 128 atoms): from 1.9 min (1 face) to 14 min (13 faces) on 16 vCPUs (AMD EPYC), summing to 18 min.", "r²SCAN relaxation in a fixed cell, 9 runs (cell with vacuum): from 43 s (36 atoms, 12 k-points, 8 steps) to 2.8 min (108 atoms, 12 k-points, 8 steps) on 16 vCPUs (AMD EPYC), summing to 13 min.", "r²SCAN single point, 4 runs: from 13 s (18 atoms, 48 k-points) to 42 s (36 atoms, 12 k-points, cell with vacuum) on 4 vCPUs (AMD EPYC), summing to 1.8 min.", "r²SCAN single point, 12 runs: from 13 s (36 atoms, 75 k-points) to 2.9 min (72 atoms, 66 k-points, cell with vacuum) on 16 vCPUs (AMD EPYC), summing to 11 min.", "r²SCAN single point with band energies, 4 runs (cell with vacuum): from 57 s (54 atoms, 12 k-points, bands at 22 k-points) to 4.5 min (72 atoms, 66 k-points, bands at 22 k-points) on 16 vCPUs, summing to 11 min.", "r²SCAN single point with band energies, 2 runs (18 atoms, 36 k-points, bands at 1 k-point): 8 s each on 4 vCPUs (AMD EPYC).", "HSE06 single point with band energies (18 atoms, 36 k-points, bands at 4 k-points): 22 s on 16 vCPUs (AMD EPYC).", "HSE06 single point, 4 runs (cell with vacuum): from 46 s (36 atoms, 6 k-points) to 3.8 min (72 atoms, 6 k-points) on 16 vCPUs (AMD EPYC), summing to 9.9 min.", "Together these used 17 vCPU-hours.", "These runs were for 4 cuts of its faces together."]}}